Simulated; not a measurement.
{"formula": "Ni5InSi", "space_group": "P4/mmm", "property": "electric field gradients and quadrupole couplings", "method": {"name": "r²SCAN", "program": "our DFT code", "known_error": "In our tests on 74 crystals, 83 quadrupole couplings of various elements lay typically 10% from the measured ones, and within 25% four times in five, though small ones can be far off."}, "notes": ["The gradients are for atoms at rest. Vzz is the tensor's principal value of largest size. A coupling is the size of eQVzz/h, for the isotope's tabulated quadrupole moment Q (Stone, IAEA, INDC(NDS)-0833, 2021). A site's number counts its element's sites in the structure's order.", "Spin–orbit coupling is left out, which can move the gradients at and beside In. In our tests it moved some heavy elements' by next to nothing, and Bi's in Bi₂Se₃ by over half."], "caution": "Some of these results are doubtful; see the notes after them.", "structure": {"cell": {"a": 3.698, "c": 6.346}, "sites": [["Ni", "1a", 0, 0, 0], ["Ni", "4i", 0, 0.5, 0.2946], ["In", "1c", 0.5, 0.5, 0], ["Si", "1b", 0, 0, 0.5]], "relaxed_in": "r²SCAN", "starting_structure": "a calculated one from the Alexandria database"}, "values": {"sites": {"Ni1": {"Vzz_1e21_V_per_m2": -2.32, "asymmetry": 0.0, "isotope": "61Ni", "quadrupole_coupling_size_MHz": 9.11, "highest_NQR_line_MHz": 4.55}, "Ni2": {"Vzz_1e21_V_per_m2": 0.46, "asymmetry": 0.92, "isotope": "61Ni", "quadrupole_coupling_size_MHz": 1.82, "highest_NQR_line_MHz": 1.03}, "In": {"Vzz_1e21_V_per_m2": -1.76, "asymmetry": 0.0, "Vzz_axis": "along c", "isotope": "115In", "quadrupole_coupling_size_MHz": 32.9, "highest_NQR_line_MHz": 5.48}, "Si": {"Vzz_1e21_V_per_m2": 0.88, "asymmetry": 0.0}}}, "ground_state": {"method": "r²SCAN", "program": "our DFT code", "energy_above_hull_meV_per_atom": 109, "magnetic_order": "none"}, "notes_on_the_results": {"notes": ["By Löwdin's projections, In's p orbital along the axis of Vzz holds 0.92 electrons, and the two across it 0.85 each on average. These counts move charge from anions to cations, so they compare only between sites with like neighbours, and to about 0.03 electron. In our tests an imbalance of under 0.2 electron followed the gradient poorly.", "The gradient at Ni1 and Ni2 is less sure than the known error says. In our repeats of gradients over 0.3 × 10²¹ V/m² that passed our other checks, our DFT code's and VASP's sizes differed by over a quarter at 17 of 48 sites of Ni and 12 of 44 of Ir, against 4% of all others.", "At Ni1, Ni2 and Si, a coarser mesh of k-points may change the gradient by up to a quarter, or by 0.04 × 10²¹ V/m² where it is small.", "Where the asymmetry is near 1, Vzz's sign and axis say little."]}, "run_times": {"this_property": ["Our DFT code, r²SCAN single point with electric field gradients (7 atoms, 4,356 k-points): 21 s on 16 vCPUs (Intel Xeon).", "Our DFT code, r²SCAN single point with electric field gradients (7 atoms, 2,016 k-points): 37 s on 4 vCPUs (Intel Xeon).", "Our DFT code, r²SCAN single point (7 atoms, 980 k-points): 29 s on 4 vCPUs (Intel Xeon).", "Together these used 10 vCPU-minutes."]}}